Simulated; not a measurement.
{"formula": "Mg8IrPt2", "space_group": "C2/m", "property": "plasma frequency and Fermi velocity", "method": {"name": "r²SCAN", "program": "The DFT code and BoltzTraP2 26.3.1", "known_error": "In our tests on 28 metals, its plasma frequencies missed the measured ones by 13% in the median and were mostly too high, most of all in the magnets Fe and FeSn, at 1.7 and 2.6 times the measured."}, "notes": ["BoltzTraP2 interpolated the bands from 6344 irreducible k-points. The sums over the Fermi surface are at 300 K, without spin–orbit coupling. The plasma frequency is Drude's, unscreened. All electrons are taken to have one mean free path λ, which isn't calculated. Correlations that make electrons heavier are left out."], "values": {"plasma_frequency_eV": 5.18, "rms_fermi_velocity_1e5_m_per_s": 7.37, "resistivity_times_mean_free_path_1e-16_ohm_m2": 14.5, "lowest_plasma_frequency_eV": 4.43, "highest_plasma_frequency_eV": 5.59, "resistivity_times_mean_free_path_along_best_axis_1e-16_ohm_m2": 12.5, "resistivity_times_mean_free_path_along_worst_axis_1e-16_ohm_m2": 19.3}, "structure": {"cell": {"a": 14.918, "b": 4.471, "c": 6.44, "beta": 112.45}, "sites": [["Mg", "4i", 0.1119, 0, 0.4355], ["Mg", "4i", 0.1634, 0, 0.9252], ["Mg", "4i", 0.3191, 0, 0.7507], ["Mg", "4i", 0.4776, 0, 0.2282], ["Ir", "2a", 0, 0, 0], ["Pt", "4i", 0.3152, 0, 0.3228]], "relaxed_in": "r²SCAN", "starting_structure": "a calculated one from the Alexandria database"}, "ground_state": {"method": "r²SCAN", "program": "dft", "energy_above_hull_meV_per_atom": 29, "magnetic_order": "none"}, "notes_on_the_results": {"notes": ["The plasma frequency is 5.59 eV along b, 5.44 at 11° from c and 4.43 at 11° from the normal to the bc plane, with a root mean square of 5.18. On their own k-mesh, these sums have 0.34 states per eV and atom at the Fermi level.", "The resistivity times λ is 12.5 × 10⁻¹⁶ Ω m² along b, 13.3 at 12° from c and 19.3 at 12° from the normal to the bc plane, with a harmonic mean of 14.5."]}, "run_times": {"this_property": ["r²SCAN single point with band energies, 13 runs (11 atoms, 243 k-points): from 9 s (bands at 320 k-points) to 31 s (bands at 1,586 k-points) on 16 vCPUs (AMD EPYC), summing to 4.1 min.", "BoltzTraP2, band interpolation and Boltzmann transport, 4 runs (11 atoms, 6 bands): from 9 s (783 irreducible k-points) to 32 s (2,071 irreducible k-points) on 4 vCPUs (AMD EPYC), summing to 63 s.", "BoltzTraP2, band interpolation and Boltzmann transport (11 atoms, 6 bands, 6,344 irreducible k-points): 1.8 min on 32 vCPUs (AMD EPYC).", "Together these used 2.1 vCPU-hours."]}}